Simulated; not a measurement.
{"case": "Ge in place of Ga at the interface of Au(001) on β-Ga₂O₃(100)", "method": "The results below are calculated by density functional theory, and not measured. Each follows the name of its functional. The learned potential PET-MAD relaxed 67 starting structures. From its lowest and displacements of the best, r²SCAN in our DFT code (PAW, 500 eV, Gaussian smearing of 0.1 eV) relaxed 13 to 0.02 eV/Å on a shifted 4×4 k-mesh, and gave the listed sites' values on 8×7. The slab has a dipole correction. Its two ends are held, at the distance that PET-MAD's relaxation or else the clean cell gave, unless r²SCAN's stress across it was over 0.3 GPa and so reset that. HSE06, also in our DFT code, ran on the whole cell at r²SCAN's structures. Its value is its difference from r²SCAN on 5×5, added to r²SCAN's. Taking that on 4×4 instead moves the energies and shifts that are given by up to 0.04 eV. Band edges are the bulk crystal's in the same functional, placed in the cell by the potential at its atoms. For the lower density, only each region's lowest site, and any undistorted rival of a distorted one, were relaxed again by r²SCAN in a wider cell, with spin where they had it and values on 3×3. The meshes leave a change of under about 0.03 eV between the densities unresolved. A site has spin only where a moment is given. Nothing has spin–orbit coupling.", "check_against_measurements": "Too few measurements were found to check this method on compounds: r²SCAN missed 5 measured shifts of the barrier, all but one by hydrogen at an unknown density, by 0.06 eV (root mean square), against 0.14 eV for guessing no change. At contacts on Si and Ge the same method failed its checks of both segregation energies and shifts. No measurement tested a segregation or partition energy at a contact on a compound, which site is lowest, the barriers themselves, or any value in HSE06 or at the lower density.", "numerical_checks": "In 24 cases at contacts, r²SCAN single points in VASP came within 0.08 eV of our DFT code's for one segregation energy each and any shift, and a finer k-mesh moved those by up to 0.04 eV. A longer search found no lower site for that energy but for a form of Se in Si that only a dense sheet can take. A slab thinner by a fifth moved four dopants' energies at one contact by up to 0.07 eV from the semiconductor's interior and 0.13 eV from the metal's.", "limits": "This is one ordered interface at 0 K, with one dopant atom in each cell. It has no steps, dislocations, vacancies, clusters or second phases, which can dominate a real sample, and nothing tests whether so much of the dopant would dissolve.", "interface": "Calculated figures here are r²SCAN's, unless another method is named. Au (fcc, space group Fm-3m, with a = 4.12 Å before straining) is laid with its (001) face on β-Ga₂O₃(100), and its [1 1 0] direction along the semiconductor's [0 1 0]. The semiconductor has r²SCAN's own lattice, and the contact is strained to fit it, by +4.2% along that direction and −0.4% across it. This orientation was picked because it fits a small cell, and needn't be the one in which a real film grows. The oxide ends in its (100)B cleavage, between layers of GaO₆ octahedra. The β-Ga₂O₃ ends in a plane of 4 O and 2 Ga. The next plane has 4 Au, and the one over it 4 Au. The two crystals' nearest atoms are 2.77 Å apart. The slab has 22 Å of the semiconductor under 14 Å of the contact. The contact's far face is held on the strained crystal's sites, and is bare. The semiconductor's far face is bare too. The learned potential PET-MAD searched over where the contact begins and how the two lie, with single atoms of Au added or removed, and r²SCAN relaxed 8 of its lowest structures. The lowest of those was taken. Short anneals with that potential then found no lower arrangement of the same atoms. The search may have missed a lower structure, and kept only abrupt ones, so any mixing or further reaction of the two crystals is left out. The structure wasn't compared with a measured one.", "definitions": "The segregation energy is that of the cell with Ge on the lowest site found at the interface, less that with it on the lowest found in one side's interior, both in place of Ga. It is negative where the dopant prefers the interface, which reaches from about 4.7 Å under the boundary to 4.4 Å over it. The boundary is the height at which β-Ga₂O₃, below, meets Au. The energies in sites count from that lowest site at the interface. Every cell is neutral and has one dopant, so in an interior too the dopants form a sheet. Its carriers can pass to the other side, 1 to 2 nm away, so that reference isn't a bulk crystal's at a set Fermi level. The shift is the doped cell's barrier for electrons less the clean cell's, from the electrostatic potential at the deep atoms of each side, so that it includes any band bending in the first 1 to 2 nm. The barrier for holes changes by as much the other way. A barrier lies between the Fermi level and a band edge of bulk β-Ga₂O₃, and is negative where the Fermi level is in that band. It wasn't tried in place of O or Au or as an interstitial, where it may lie lower.", "warnings": ["Some of these results are doubtful; see the notes after them."], "dopant_density_in_1e14_per_cm2": 2.83, "segregation_energy_eV": {"from the interior of β-Ga₂O₃": {"r2SCAN": -0.65, "HSE06": -0.56}}, "electron_barrier_shift_eV": {"r2SCAN": 0.14, "HSE06": 0.16}, "lowest_site_at_the_interface": {"relaxed_in": "r2SCAN", "place": "the first atomic layer of β-Ga₂O₃", "sort": "in place of Ga", "height_over_the_boundary_A": -1.3, "neighbours": "5 O at 1.97 to 1.99 Å and 1 Au at 2.58 Å", "replaces_atom": 67}, "barriers_eV": {"r2SCAN": {"clean": {"for electrons": 0.17, "for holes": 2.86}, "doped": {"for electrons": 0.31, "for holes": 2.72}}, "HSE06": {"clean": {"for electrons": 0.49, "for holes": 3.69}, "doped": {"for electrons": 0.65, "for holes": 3.53}}}, "at_a_lower_density_in_r2SCAN": {"dopant_density_in_1e14_per_cm2": 0.71, "segregation_energy_eV": {"from the interior of β-Ga₂O₃": -0.16}, "electron_barrier_shift_eV": 0.06, "neighbours_at_the_interface": "5 O at 1.96 to 2.02 Å and 1 Au at 2.48 Å"}, "sites": [{"relaxed_in": "r2SCAN", "place": "the interior of β-Ga₂O₃", "sort": "in place of Ga", "height_over_the_boundary_A": -11.2, "neighbours": "6 O at 1.88 to 2.00 Å", "replaces_atom": 42, "counts_as_the_interface": false, "energy_eV": {"r2SCAN": 0.78}, "raises_the_upper_ends_levels_against_the_lowers_by_eV": {"r2SCAN": 0.57}}, {"relaxed_in": "r2SCAN", "place": "the interior of β-Ga₂O₃", "sort": "in place of Ga", "height_over_the_boundary_A": -10.4, "neighbours": "4 O at 1.77 to 1.79 Å", "replaces_atom": 41, "counts_as_the_interface": false, "energy_eV": {"r2SCAN": 0.65, "HSE06": 0.56}, "raises_the_upper_ends_levels_against_the_lowers_by_eV": {"r2SCAN": 0.53}}, {"relaxed_in": "r2SCAN", "place": "the sixth atomic layer of β-Ga₂O₃", "sort": "in place of Ga", "height_over_the_boundary_A": -7.4, "neighbours": "6 O at 1.88 to 1.99 Å", "replaces_atom": 47, "counts_as_the_interface": false, "energy_eV": {"r2SCAN": 0.7}, "raises_the_upper_ends_levels_against_the_lowers_by_eV": {"r2SCAN": 0.38}}, {"relaxed_in": "r2SCAN", "place": "the fourth atomic layer of β-Ga₂O₃", "sort": "in place of Ga", "height_over_the_boundary_A": -4.4, "neighbours": "4 O at 1.74 to 1.80 Å", "replaces_atom": 61, "counts_as_the_interface": true, "energy_eV": {"r2SCAN": 0.24, "HSE06": 0.25}, "electron_barrier_shift_eV": {"r2SCAN": -0.44, "HSE06": -0.69}}, {"relaxed_in": "r2SCAN", "place": "the second atomic layer of β-Ga₂O₃", "sort": "in place of Ga", "height_over_the_boundary_A": -2.4, "neighbours": "4 O at 1.74 to 1.78 Å", "replaces_atom": 66, "counts_as_the_interface": true, "energy_eV": {"r2SCAN": null}, "electron_barrier_shift_eV": {"r2SCAN": null}}, {"relaxed_in": "r2SCAN", "place": "the first atomic layer of β-Ga₂O₃", "sort": "in place of Ga", "height_over_the_boundary_A": -1.3, "neighbours": "5 O at 1.97 to 1.99 Å and 1 Au at 2.58 Å", "replaces_atom": 67, "counts_as_the_interface": true, "energy_eV": {"r2SCAN": 0.0, "HSE06": 0.0}, "electron_barrier_shift_eV": {"r2SCAN": 0.14, "HSE06": 0.16}}], "change_in_an_electrons_potential_energy": {"about": "In r²SCAN, with the dopant on that lowest site: the median over the other atoms in slices of 4 Å, against the deep atoms of β-Ga₂O₃.", "height_over_the_boundary_A": [-22, -18, -14, -10, -6, -2, 2, 6, 10, 14], "eV": [0.0, 0.0, 0.0, 0.0, 0.0, -0.04, -0.16, -0.13, -0.14, -0.15]}, "why_null": ["For an energy in sites and a shift in sites: a relaxation didn't settle."], "structures": {"about": "Cartesian positions in Å, both relaxed in r²SCAN. The doped one has the lowest site at the interface, and began from PET-MAD's relaxed structure. Atoms count from 1.", "cell": [[-6.0771, 0.0, 0.0], [-3.0385, -5.8078, 0.0], [0.0, 0.0, 51.5767]], "boundary_z": 29.75, "held_atoms": [1, 2, 3, 4, 5, 15, 21, 22, 23, 24, 25, 35, 99, 100, 103, 104, 107, 108, 111, 112], "clean": ["Ga -4.551 -5.758 7.304", "Ga -3.031 -2.862 6.695", "O -4.551 -1.605 6.446", "O -4.551 -4.112 6.426", "O -3.031 -5.745 8.366", "Ga -1.512 -2.852 9.606", "Ga -6.070 -1.423 13.321", "Ga -6.070 -0.034 10.320", "Ga -7.589 -4.256 12.531", "O -4.551 -1.232 10.441", "O -3.031 -3.035 12.441", "O -7.589 -4.463 10.524", "O -3.031 -5.638 12.351", "O -4.551 -1.383 14.358", "O -3.031 -2.885 8.588", "Ga -6.070 -4.334 15.493", "Ga -4.551 -1.515 16.293", "O -3.031 -2.723 16.366", "O -3.031 -0.115 16.470", "O -7.589 -4.374 14.460", "Ga -7.589 -5.758 7.304", "Ga -6.070 -2.861 6.695", "O -1.512 -1.605 6.446", "O -7.589 -4.112 6.426", "O -6.070 -5.745 8.366", "Ga -4.550 -2.852 9.606", "Ga -3.031 -1.423 13.321", "Ga -3.031 -0.034 10.319", "Ga -4.551 -4.256 12.531", "O -1.512 -1.232 10.441", "O -6.070 -3.035 12.441", "O -4.551 -4.463 10.524", "O -6.070 -5.638 12.351", "O -1.512 -1.383 14.358", "O -6.070 -2.885 8.588", "Ga -3.031 -4.334 15.493", "Ga -1.512 -1.515 16.293", "O -6.070 -2.723 16.366", "O -6.070 -0.115 16.470", "O -4.551 -4.374 14.460", "Ga -4.551 -2.887 19.275", "Ga -6.070 -5.708 18.473", "O -7.589 -4.498 18.401", "O -4.551 -1.300 18.295", "O -3.032 -2.847 20.308", "Ga -4.551 -5.799 21.443", "Ga -3.032 -2.970 22.239", "O -7.589 -4.187 22.322", "O -1.512 -1.582 22.418", "O -3.032 -0.032 20.407", "Ga -1.512 -2.887 19.275", "Ga -3.032 -5.708 18.473", "O -4.551 -4.498 18.401", "O -1.512 -1.300 18.296", "O -6.070 -2.847 20.308", "Ga -7.589 -5.799 21.443", "Ga -6.070 -2.970 22.239", "O -4.551 -4.187 22.322", "O -4.551 -1.582 22.418", "O -6.070 -0.032 20.407", "Ga -3.031 -4.364 25.184", "Ga -1.512 -1.374 24.440", "O -3.032 -0.173 24.335", "O -3.032 -2.760 24.247", "O -7.589 -4.332 26.208", "Ga -6.070 -1.461 27.446", "Ga -7.590 -4.358 28.115", "O -6.070 -5.621 28.319", "O -6.070 -3.098 28.342", "O -1.513 -1.475 26.392", "Au -7.518 -4.353 33.089", "Au -9.039 -5.806 35.085", "Au -1.443 -1.451 37.083", "Au -4.479 -1.449 33.080", "Au -6.000 -2.901 35.086", "Au -7.520 -4.355 37.087", "Au -9.034 -5.802 31.125", "Au -5.995 -2.901 31.126", "Ga -6.070 -4.364 25.184", "Ga -4.551 -1.374 24.440", "O -6.070 -0.173 24.335", "O -6.070 -2.760 24.247", "O -4.551 -4.332 26.208", "Ga -3.032 -1.461 27.446", "Ga -4.551 -4.358 28.115", "O -3.032 -5.621 28.319", "O -3.032 -3.098 28.342", "O -4.551 -1.475 26.392", "Au -4.480 -4.353 33.089", "Au -6.000 -5.806 35.085", "Au -4.481 -1.451 37.083", "Au -1.441 -1.449 33.080", "Au -2.962 -2.901 35.086", "Au -4.481 -4.355 37.087", "Au -5.995 -5.802 31.125", "Au -2.957 -2.901 31.126", "Au -2.962 -0.001 39.084", "Au -4.481 -1.453 41.087", "Au -6.002 -2.907 43.080", "Au -7.528 -4.367 45.077", "Au -6.000 -0.001 39.084", "Au -1.443 -1.453 41.087", "Au -2.963 -2.907 43.080", "Au -4.490 -4.367 45.077", "Au -6.000 -2.902 39.085", "Au -7.520 -4.357 41.084", "Au -6.002 -0.003 43.080", "Au -1.451 -1.464 45.077", "Au -2.962 -2.902 39.085", "Au -4.481 -4.357 41.084", "Au -2.963 -0.003 43.080", "Au -4.490 -1.464 45.077"], "doped": ["Ga -4.551 -5.758 7.440", "Ga -3.031 -2.862 6.831", "O -4.551 -1.605 6.582", "O -4.551 -4.112 6.562", "O -3.031 -5.745 8.503", "Ga -1.513 -2.887 9.745", "Ga -6.155 -1.480 13.462", "Ga -6.096 -0.070 10.455", "Ga -7.656 -4.312 12.675", "O -4.573 -1.266 10.578", "O -3.103 -3.092 12.586", "O -7.626 -4.499 10.663", "O -3.087 -5.693 12.491", "O -4.638 -1.462 14.500", "O -3.031 -2.885 8.725", "Ga -6.166 -4.444 15.637", "Ga -4.664 -1.627 16.433", "O -3.141 -2.832 16.506", "O -3.157 -0.226 16.615", "O -7.683 -4.463 14.603", "Ga -7.589 -5.758 7.441", "Ga -6.070 -2.861 6.831", "O -1.512 -1.605 6.582", "O -7.589 -4.112 6.562", "O -6.070 -5.745 8.503", "Ga -4.552 -2.887 9.745", "Ga -3.117 -1.480 13.462", "Ga -3.057 -0.070 10.456", "Ga -4.618 -4.311 12.675", "O -1.534 -1.265 10.578", "O -6.141 -3.093 12.586", "O -4.587 -4.498 10.663", "O -6.126 -5.693 12.491", "O -1.599 -1.462 14.500", "O -6.070 -2.885 8.725", "Ga -3.127 -4.444 15.637", "Ga -1.626 -1.627 16.434", "O -6.180 -2.832 16.506", "O -6.196 -0.226 16.615", "O -4.645 -4.463 14.603", "Ga -4.724 -3.019 19.424", "Ga -6.226 -5.839 18.619", "O -7.749 -4.631 18.551", "O -4.695 -1.432 18.439", "O -3.207 -2.999 20.460", "Ga -4.735 -5.983 21.580", "Ga -3.232 -3.173 22.393", "O -7.787 -4.375 22.453", "O -1.726 -1.759 22.568", "O -3.216 -0.200 20.549", "Ga -1.686 -3.020 19.424", "Ga -3.187 -5.839 18.619", "O -4.710 -4.632 18.554", "O -1.656 -1.432 18.440", "O -6.245 -2.998 20.459", "Ga -7.773 -5.989 21.588", "Ga -6.273 -3.171 22.391", "O -4.750 -4.375 22.457", "O -4.764 -1.771 22.571", "O -6.250 -0.200 20.550", "Ga -3.271 -4.557 25.396", "Ga -1.756 -1.550 24.560", "O -3.294 -0.355 24.503", "O -3.250 -2.975 24.396", "O -7.848 -4.547 26.492", "Ga -6.349 -1.733 27.517", "Ge -7.881 -4.629 28.465", "O -6.357 -5.870 28.355", "O -6.370 -3.340 28.465", "O -1.786 -1.724 26.483", "Au -7.076 -3.932 33.091", "Au -8.691 -5.469 35.067", "Au -1.187 -1.202 37.066", "Au -4.074 -1.013 33.057", "Au -5.654 -2.570 35.081", "Au -7.259 -4.109 37.077", "Au -8.338 -5.241 30.927", "Au -5.508 -2.453 31.122", "Ga -6.353 -4.557 25.385", "Ga -4.795 -1.576 24.569", "O -6.303 -0.353 24.507", "O -6.317 -2.972 24.394", "O -4.817 -4.530 26.367", "Ga -3.301 -1.718 27.521", "Ga -4.835 -4.608 28.276", "O -3.330 -5.876 28.317", "O -3.302 -3.337 28.439", "O -4.822 -1.737 26.496", "Au -4.017 -3.954 33.056", "Au -5.646 -5.483 35.057", "Au -4.222 -1.198 37.070", "Au -0.962 -1.008 33.029", "Au -2.621 -2.564 35.066", "Au -4.225 -4.111 37.070", "Au -5.402 -5.327 31.057", "Au -2.501 -2.386 31.140", "Au -2.792 0.158 39.081", "Au -4.402 -1.372 41.081", "Au -6.002 -2.907 43.080", "Au -7.528 -4.367 45.077", "Au -5.836 0.161 39.074", "Au -1.359 -1.378 41.078", "Au -2.963 -2.907 43.080", "Au -4.490 -4.367 45.077", "Au -5.828 -2.743 39.073", "Au -7.439 -4.278 41.074", "Au -6.002 -0.003 43.080", "Au -1.451 -1.464 45.077", "Au -2.796 -2.741 39.076", "Au -4.400 -4.278 41.082", "Au -2.963 -0.003 43.080", "Au -4.490 -1.464 45.077"]}, "notes_on_the_results": {"warnings": ["On some of the other sites r²SCAN's Fermi level reaches a band edge, which limits their shifts.", "In r²SCAN the segregation energy from β-Ga₂O₃ changes by +0.49 eV at the lower density, so the main value isn't a lone dopant's."]}, "run_times": ["r²SCAN relaxation in our DFT code, 29 runs (112 atoms): 147 to 738 s each on 16 vCPUs (AMD EPYC).", "search of the dopant's sites with the learned potential PET-MAD (112 atoms): 167 s on 16 vCPUs (Intel Xeon).", "r²SCAN single point in our DFT code, 19 runs (112 atoms): 140 to 712 s each on 16 vCPUs (AMD EPYC, Intel Xeon).", "HSE06 single point in our DFT code, 4 runs (112 atoms): 362 to 683 s each on 60 vCPUs (Intel Xeon).", "HSE06 single point in our DFT code, 4 runs (112 atoms): 272 to 345 s each on 32 vCPUs (AMD EPYC, Intel Xeon).", "r²SCAN relaxation in our DFT code, 4 runs (448 atoms): 369 to 5,571 s each on 32 vCPUs (AMD EPYC).", "r²SCAN single point in our DFT code, 3 runs (448 atoms): 421 to 1,245 s each on 32 vCPUs (AMD EPYC).", "r²SCAN band edges of a bulk crystal in our DFT code, 2 runs (10 atoms): 10 to 37 s each on 16 vCPUs (AMD EPYC).", "HSE06 band edges of a bulk crystal in our DFT code (10 atoms): 34 s on 16 vCPUs (AMD EPYC)."]}